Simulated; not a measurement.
{"formula": "PdSnF6", "space_group": "P-31c", "property": "lattice thermal conductivity", "of": {"temperature_K": 600}, "method": {"name": "the phonons' Boltzmann equation with three-phonon, four-phonon and isotope scattering but none by spins, and wave-like tunnelling between branches, on forces from r²SCAN", "program": "The DFT code, phono3py 4.13 and FourPhonon 1.3, with our own scripts for the force constants", "known_error": "In our test of r²SCAN near 300 K on 7 crystals with such strongly damped phonons, it was typically a factor of 1.4 from the measured value, and mostly too low. None of those was a metal or a magnet, or held hydrogen."}, "notes": ["The crystal is taken as perfectly ordered, and any mixing of its elements on one kind of site, as in a solid solution, would usually lower the conductivity, and greatly if their masses differ widely.", "The conductivity is a mean over directions, for the perfect lattice as it is at 0 K, whether or not that survives to this temperature.", "The force constants were fitted to the forces in 84 randomly displaced supercells, with Born charges found by perturbation theory with PBEsol+U, on the crystal as relaxed in that, with a U of 3.5 eV on Pd.", "The forces are those of the antiferromagnetic state that was calculated, at 0 K. Heat that the spins carry is left out, and so is their scattering of phonons. That scattering would lower the lattice's part, above all where the spins are disordered. In our test at 300 K, MnF₂, MnO and MnTe, and NiO and Fe₂O₃ with a U, came out at 0.7 to 1.4 times their measured conductivities, but Cr₂O₃ at 3.4 times.", "The strongest bonds set the cubic forces' share, which says little of a loosely held atom.", "The carriers' medians are weighted by the heat that each mode carries, and that of the free path needn't be the product of the other two. These medians follow whichever modes still carry the heat, so more scattering can raise them.", "Branches are counted from the lowest at each wavevector.", "The phonons' mesh has 405 wavevectors, and a listed mode's share of the heat is that of all its equivalent wavevectors together. The modes nearest Γ also stand for the longer waves that the mesh misses, so their shares, and those of the lowest frequencies, depend on the mesh. The four-phonon rates are sampled at random, so the lifetime and share of a mode that is scattered mostly that way can be far off.", "Tunnelling between branches is in the conductivity, and is left out of the shares of the heat and of the medians.", "The heat capacity and the diffusivity too are the vibrations' alone.", "Wavevectors q are in the reciprocal axes of the conventional cell.", "The values leave out spin–orbit coupling.", "The remaining notes are on the crystal's structure and ground state.", "r²SCAN can choose the wrong magnetic order, or give one to a crystal that really has none."], "caution": "Some of these results are doubtful; see the notes after them.", "structure": {"cell": {"a": 5.083, "c": 9.83}, "sites": [["Pd", "2c", "1/3", "2/3", 0.25], ["Sn", "2b", 0, 0, 0], ["F", "12i", -0.0005, 0.3159, 0.1173]], "relaxed_in": "r²SCAN", "starting_structure": "a calculated one from the Alexandria database"}, "values": {"conductivity_W_per_m_K": 2.1, "conductivity_by_axis_W_per_m_K": {"a": 1.8, "b": 1.8, "c": 2.7}, "isotopically_pure_conductivity_W_per_m_K": 2.1, "conductivity_in_100_nm_grains_W_per_m_K": 1.8, "conductivity_by_axis_within_one_100_nm_grain_W_per_m_K": {"a": 1.5, "b": 1.5, "c": 2.4}, "frequency_below_which_heat_is_carried_in_100_nm_grains_cm-1": {"50%": 52, "90%": 141}, "percent_of_heat_by_the_lowest_three_branches_in_100_nm_grains": 66, "lattice_thermal_diffusivity_mm2_per_s": 0.72, "isochoric_heat_capacity_MJ_per_m3_K": 2.87, "heat_carriers": {"median_free_path_nm": 9.3, "median_speed_km_per_s": 2.0, "median_lifetime_ps": 4.2, "percent_of_heat_capacity_that_carries_half_the_heat": 1.3}, "frequency_below_which_heat_is_carried_cm-1": {"50%": 46, "90%": 129}, "percent_of_heat_by_frequency_cm-1": {"0 to 20": 11, "20 to 40": 31, "40 to 60": 23, "60 to 80": 16, "80 to 100": 6, "100 to 120": 3, "120 to 140": 3, "140 to 160": 2, "160 to 180": 1, "180 to 200": 1, "over 200": 5}, "percent_of_heat_by_branch": {"1": 28, "2": 21, "3": 22, "4": 6, "5": 5, "6": 3, "7 to 48": 15}, "modes_that_carry_the_most_heat": [{"branch": 3, "at": "q = (1/9, 0, 0)", "equivalent_wavevectors": 6, "frequency_cm-1": 28, "speed_km_per_s": 3.2, "lifetime_ps": 16, "percent_of_heat": 5.4}, {"branch": 1, "at": "q = (1/9, 0, 1/5)", "equivalent_wavevectors": 12, "frequency_cm-1": 19, "speed_km_per_s": 1.8, "lifetime_ps": 28, "percent_of_heat": 4.8}, {"branch": 2, "at": "q = (1/9, 0, 1/5)", "equivalent_wavevectors": 12, "frequency_cm-1": 24, "speed_km_per_s": 2.7, "lifetime_ps": 11, "percent_of_heat": 4.5}, {"branch": 1, "at": "q = (1/9, 0, 0)", "equivalent_wavevectors": 6, "frequency_cm-1": 14, "speed_km_per_s": 1.7, "lifetime_ps": 43, "percent_of_heat": 4.0}, {"branch": 3, "at": "q = (1/9, 0, 1/5)", "equivalent_wavevectors": 12, "frequency_cm-1": 43, "speed_km_per_s": 3.8, "lifetime_ps": 4.2, "percent_of_heat": 3.3}, {"branch": 3, "at": "q = (0, 0, 1/5)", "equivalent_wavevectors": 2, "frequency_cm-1": 26, "speed_km_per_s": 3.8, "lifetime_ps": 22, "percent_of_heat": 3.0}, {"branch": 1, "at": "q = (1/9, 0, 2/5)", "equivalent_wavevectors": 12, "frequency_cm-1": 32, "speed_km_per_s": 2.5, "lifetime_ps": 8.9, "percent_of_heat": 2.4}, {"branch": 2, "at": "q = (1/9, 0, 0)", "equivalent_wavevectors": 6, "frequency_cm-1": 23, "speed_km_per_s": 2.7, "lifetime_ps": 9.7, "percent_of_heat": 2.3}], "heat_capacity_weighted_anharmonic_linewidth_percent_of_frequency": 7.0, "cubic_forces_at_classical_thermal_displacements_percent_of_harmonic": 28, "four_phonon_percent_of_heat_carrying_phonons_scattering": 25, "tunnelling_percent_of_conductivity": 23}, "ground_state": {"method": "r²SCAN", "program": "dft", "energy_above_hull_meV_per_atom": 6, "magnetic_order": "antiferromagnetic"}, "notes_on_the_results": {"notes": ["The conductivity would be 28% higher without four-phonon scattering, and unchanged in the relaxation-time approximation.", "Our own correction for the longest sound waves, which phono3py's mesh samples poorly, gives 10% of the conductivity.", "The grains' walls are taken to scatter every phonon. The conductivity in grains includes 0.47 W/(m K) of tunnelling, which was calculated again with the walls' scattering added to the modes' widths. The values by axis within one grain include tunnelling.", "Tunnelling isn't calculated again for the mean values without four-phonon scattering and with one isotope of each element, but is held at 0.47 W/(m K).", "By the fitted force constants, the lowest optical mode at Γ is 80 cm⁻¹, moving the atoms mostly perpendicular to c, with 54% of its kinetic energy on F and 46% on Sn; and the lowest mode of the waves that double the cell, at A, is 46 cm⁻¹, moving the atoms mostly perpendicular to c, with 39% of its kinetic energy on F, 33% on Sn and 28% on Pd. A mode can be low because its atoms are heavy, so these shares needn't show which atom is held most loosely.", "At 600 K its phonons are strongly damped. Heat then also shifts their frequencies, which is left out, and can change the value by a third or more.", "A separate calculation of its harmonic spectrum, by frozen waves, found no imaginary mode at its own wavevectors.", "The remaining notes are on the crystal's structure and ground state.", "The crystal lies 6 meV per atom above another structure of this formula, one built by analogy with a form of NiSnF₆, in space group R-3.", "Without a U, the gap in r²SCAN of a compound with moments on an open d shell can be several times too narrow."]}, "run_times": {"this_property": ["Drawing of randomly displaced supercells: 3 s on 4 vCPUs (AMD EPYC).", "r²SCAN single point, 88 runs (spin-polarised): from 9 s (48 atoms, 6 k-points) to 47 s (80 atoms, 2×2×2 k-mesh) on 16 vCPUs, summing to 29 min.", "PBEsol+U single point, 2 runs (16 atoms, spin-polarised): 8 s (48 k-points) and 22 s (256 k-points) on 4 vCPUs (AMD EPYC).", "PBEsol+U relaxation (16 atoms, 48 k-points, spin-polarised, 6 steps): 16 s on 4 vCPUs (AMD EPYC).", "PBEsol+U single point with band energies, 3 runs (16 atoms, 256 k-points, spin-polarised): from 16 s (bands at 22 k-points) to 28 s (bands at 52 k-points) on 16 vCPUs (AMD EPYC), summing to 63 s.", "PBEsol+U DFPT permittivity and Born charges with their ground state (16 atoms, 75 k-points, further k-points of its own for the field's response, spin-polarised): 19 s on 16 vCPUs (AMD EPYC).", "phono3py and FourPhonon, phonon Boltzmann transport with three-phonon scattering and randomly sampled four-phonon processes, after a fit of force constants to given forces (16 atoms, 405 three-phonon q-points): 4.8 min on 16 vCPUs (Intel Xeon).", "Together these used 9.3 vCPU-hours."]}}